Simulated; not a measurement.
{"formula": "Mg2V2O7", "space_group": "P2_1/c", "property": "band gap", "method": {"name": "HSE06, without phonons or spin–orbit coupling, but for the values that name the coupling", "program": "dft"}, "notes": ["HSE06's band edges were sought on its k-mesh, at points where the ground state's bands lie at or near their edges, and where its own levels pointed to a narrower gap. So a place that symmetry doesn't fix is usually taken from those bands, and is only rough.", "Coordinates of k are in the reciprocal axes of the conventional cell."], "values": {"band_gap_eV": 4.78, "gap_type": "indirect, but nearly direct", "valence_top_at": "near k = (0.16, 0.03, 0.06)", "conduction_bottom_at": "Γ", "least_direct_gap_eV": 4.8, "least_direct_gap_at": "near k = (0.15, 0, 0.02)", "band_gap_with_spin_orbit_eV": 4.78}, "structure": {"cell": {"a": 6.602, "b": 8.388, "c": 9.457, "beta": 100.71}, "sites": [["Mg", "4e", 0.1469, 0.1215, 0.4637], ["Mg", "4e", 0.3077, 0.1105, 0.1811], ["V", "4e", 0.1931, 0.02, 0.8143], ["V", "4e", 0.3595, 0.7419, 0.0308], ["O", "4e", 0.0288, 0.0781, 0.2472], ["O", "4e", 0.149, 0.6216, 0.9956], ["O", "4e", 0.1718, 0.1309, 0.9598], ["O", "4e", 0.2519, 0.1406, 0.6845], ["O", "4e", 0.3226, 0.6278, 0.652], ["O", "4e", 0.3917, 0.6297, 0.3767], ["O", "4e", 0.4295, 0.1307, 0.399]], "relaxed_in": "r²SCAN", "starting_structure": "a measured one from the Crystallography Open Database"}, "ground_state": {"method": "r²SCAN", "program": "dft", "energy_above_hull_meV_per_atom": 0, "band_gap_eV": 3.56, "magnetic_order": "none"}, "notes_on_the_results": {"notes": ["At their nearest, the two edges' k-points lie 0.17 Å⁻¹ apart.", "Spin–orbit coupling doesn't change the gap in r²SCAN on this structure, and so is taken not to change HSE06's."], "on_the_method": {"known_error": "In our tests on 35 oxides of early transition metals to which it gave over 4 eV, HSE06's gap was always wider than the measured one, mostly an edge of absorption, by 1.0 eV on average."}}, "run_times": {"this_property": ["HSE06 single point with band energies (44 atoms, 12 k-points, bands at 3 k-points): 45 s on 16 vCPUs (AMD EPYC).", "r²SCAN+SOC single point with band energies (44 atoms, 24 k-points, with a search for the band edges over many further k-points): 45 s on 16 vCPUs (AMD EPYC).", "Together these used 24 vCPU-minutes.", "Of these, the runs added for a study of the band edges with spin–orbit coupling (methods run: r²SCAN+SOC) used 12 vCPU-minutes.", "A calculation may also rest on runs that weren't added for it."]}}